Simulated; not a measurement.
{"series": "N on S in HfS₂", "what_changes": "the dopant's concentration, and with it the shape of its ordered array", "about": "These values are gathered from the members' own records, and the series may have further members that aren't given here. A pair of members is compared in the methods that have both. The methods disagree on it if two put it in opposite orders, each by more than any stated margin, and it's otherwise too close to tell if one is within that margin. Signs are counted likewise. A percentage is null where the mean size is within the margin. Agreement between methods doesn't show that they're right.", "quantities": [{"quantity": "free electrons for each dopant, with holes negative", "methods_and_checks": ["Plane-wave PAW calculations in VASP 6.6.1 (our patched build) of ordered supercells with the undoped lattice, on r²SCAN's structures (with rVV10 in a layered host), with no spin–orbit coupling. Our own script unfolds their bands onto the host's."], "members": [{"member": "1.04% of the S sites (3.1×10²⁰ cm⁻³)", "r²SCAN": -1.0, "TASK": -1.0, "LAK": -1.0}, {"member": "2.08% of the S sites (6.2×10²⁰ cm⁻³)", "HSE06": -1.0, "r²SCAN": -1.0, "TASK": -1.0, "LAK": -1.0}, {"member": "5.56% of the S sites (1.7×10²¹ cm⁻³)", "HSE06": -1.0, "r²SCAN": -1.0, "TASK": -1.0, "LAK": -1.0}], "agreement": {"margin": 0.15, "all methods": {"on_each_member's_sign": {"agree": 3, "disagree": 0}, "on_each_pair's_order": {"agree": 0, "disagree": 0, "too_close_to_tell": 3}}, "TASK against r²SCAN": {"on_each_member's_sign": {"agree": 3, "disagree": 0}, "on_each_pair's_order": {"agree": 0, "disagree": 0, "too_close_to_tell": 3}, "mean_difference": 0.0, "mean_absolute_difference_as_percent_of_the_mean_size": 0.0, "mean_absolute_difference_in_changes_between_members_as_percent_of_their_mean_size": null}, "LAK against r²SCAN": {"on_each_member's_sign": {"agree": 3, "disagree": 0}, "on_each_pair's_order": {"agree": 0, "disagree": 0, "too_close_to_tell": 3}, "mean_difference": 0.0, "mean_absolute_difference_as_percent_of_the_mean_size": 0.0, "mean_absolute_difference_in_changes_between_members_as_percent_of_their_mean_size": null}, "HSE06 against r²SCAN": {"on_each_member's_sign": {"agree": 2, "disagree": 0}, "on_each_pair's_order": {"agree": 0, "disagree": 0, "too_close_to_tell": 1}, "mean_difference": 0.0, "mean_absolute_difference_as_percent_of_the_mean_size": 0.0, "mean_absolute_difference_in_changes_between_members_as_percent_of_their_mean_size": null}}}, {"quantity": "the change in the gap between the host's band edges, at the undoped lattice, in eV", "methods_and_checks": ["Plane-wave PAW calculations in VASP 6.6.1 (our patched build) of ordered supercells with the undoped lattice, on r²SCAN's structures (with rVV10 in a layered host), with no spin–orbit coupling. Our own script unfolds their bands onto the host's. None of these functionals has the carriers' dynamical screening, which narrows a real doped crystal's gap, and only the hybrid has part of their exchange. The gap's narrowing by carriers missed our check: for Si in β-Ga₂O₃ and Zn in GaAs, HSE06 gave only about 12% of that inferred from measurements, and the meta-GGAs about 5%. For 11 isovalent dopants in tetrahedral hosts and In₂O₃, HSE06's change of gap, with the lattice free, always had the measured sign, and a median error of 0.02 eV, or 18% (15 to 34% in the meta-GGAs). It missed our check on the differences between one host's dopants. The array's shape matters. For 147 dopants in two shapes of cell, scaled to one concentration, r²SCAN's change of gap differed by a median of 0.012 eV (28% of it), and for one in ten by over 0.04 eV, or more than its own size. The edges are the host's own, at a point 0.17 Å⁻¹ from Γ and at L, and each is the mean of any states that the dopant splits, at one k-point of the cell. Its own states, a split-off one or another valley may lie further into the gap."], "members": [{"member": "1.04% of the S sites (3.1×10²⁰ cm⁻³)", "r²SCAN": 0.016, "TASK": 0.012, "LAK": 0.018}, {"member": "2.08% of the S sites (6.2×10²⁰ cm⁻³)", "HSE06": 0.086, "r²SCAN": 0.092, "TASK": 0.093, "LAK": 0.089}, {"member": "5.56% of the S sites (1.7×10²¹ cm⁻³)", "HSE06": 0.211, "r²SCAN": 0.265, "TASK": 0.278, "LAK": 0.261}], "agreement": {"margin": 0.01, "all methods": {"on_each_member's_sign": {"agree": 3, "disagree": 0}, "on_each_pair's_order": {"agree": 3, "disagree": 0}}, "TASK against r²SCAN": {"on_each_member's_sign": {"agree": 3, "disagree": 0}, "on_each_pair's_order": {"agree": 3, "disagree": 0}, "mean_difference": 0.00333, "mean_absolute_difference_as_percent_of_the_mean_size": 4.8, "mean_absolute_difference_in_changes_between_members_as_percent_of_their_mean_size": 6.8}, "LAK against r²SCAN": {"on_each_member's_sign": {"agree": 3, "disagree": 0}, "on_each_pair's_order": {"agree": 3, "disagree": 0}, "mean_difference": -0.00167, "mean_absolute_difference_as_percent_of_the_mean_size": 2.4, "mean_absolute_difference_in_changes_between_members_as_percent_of_their_mean_size": 2.4}, "HSE06 against r²SCAN": {"on_each_member's_sign": {"agree": 2, "disagree": 0}, "on_each_pair's_order": {"agree": 1, "disagree": 0}, "mean_difference": -0.03, "mean_absolute_difference_as_percent_of_the_mean_size": 16.8, "mean_absolute_difference_in_changes_between_members_as_percent_of_their_mean_size": 27.7}}}, {"quantity": "the change in the gap once the lattice is free, in eV", "methods_and_checks": ["Plane-wave PAW calculations in VASP 6.6.1 (our patched build) of ordered supercells with the undoped lattice, on r²SCAN's structures (with rVV10 in a layered host), with no spin–orbit coupling. Our own script unfolds their bands onto the host's. None of these functionals has the carriers' dynamical screening, which narrows a real doped crystal's gap, and only the hybrid has part of their exchange. The gap's narrowing by carriers missed our check: for Si in β-Ga₂O₃ and Zn in GaAs, HSE06 gave only about 12% of that inferred from measurements, and the meta-GGAs about 5%. For 11 isovalent dopants in tetrahedral hosts and In₂O₃, HSE06's change of gap, with the lattice free, always had the measured sign, and a median error of 0.02 eV, or 18% (15 to 34% in the meta-GGAs). It missed our check on the differences between one host's dopants. The array's shape matters. For 147 dopants in two shapes of cell, scaled to one concentration, r²SCAN's change of gap differed by a median of 0.012 eV (28% of it), and for one in ten by over 0.04 eV, or more than its own size. The edges are the host's own, at a point 0.17 Å⁻¹ from Γ and at L, and each is the mean of any states that the dopant splits, at one k-point of the cell. Its own states, a split-off one or another valley may lie further into the gap. To that is added the undoped host's change of gap, in r²SCAN+rVV10, under the strain that would free the doped cell."], "members": [{"member": "1.04% of the S sites (3.1×10²⁰ cm⁻³)", "r²SCAN": -0.01, "TASK": -0.015, "LAK": -0.009}, {"member": "2.08% of the S sites (6.2×10²⁰ cm⁻³)", "HSE06": 0.034, "r²SCAN": 0.04, "TASK": 0.041, "LAK": 0.036}, {"member": "5.56% of the S sites (1.7×10²¹ cm⁻³)", "HSE06": 0.102, "r²SCAN": 0.156, "TASK": 0.169, "LAK": 0.152}], "agreement": {"margin": 0.01, "all methods": {"on_each_member's_sign": {"agree": 2, "disagree": 0, "too_close_to_tell": 1}, "on_each_pair's_order": {"agree": 3, "disagree": 0}}, "TASK against r²SCAN": {"on_each_member's_sign": {"agree": 2, "disagree": 0, "too_close_to_tell": 1}, "on_each_pair's_order": {"agree": 3, "disagree": 0}, "mean_difference": 0.003, "mean_absolute_difference_as_percent_of_the_mean_size": 9.2, "mean_absolute_difference_in_changes_between_members_as_percent_of_their_mean_size": 10.8}, "LAK against r²SCAN": {"on_each_member's_sign": {"agree": 2, "disagree": 0, "too_close_to_tell": 1}, "on_each_pair's_order": {"agree": 3, "disagree": 0}, "mean_difference": -0.00233, "mean_absolute_difference_as_percent_of_the_mean_size": 4.4, "mean_absolute_difference_in_changes_between_members_as_percent_of_their_mean_size": 3.0}, "HSE06 against r²SCAN": {"on_each_member's_sign": {"agree": 2, "disagree": 0}, "on_each_pair's_order": {"agree": 1, "disagree": 0}, "mean_difference": -0.03, "mean_absolute_difference_as_percent_of_the_mean_size": 30.6, "mean_absolute_difference_in_changes_between_members_as_percent_of_their_mean_size": 41.4}}}, {"quantity": "the Fermi level's depth into the valence band, in eV", "methods_and_checks": ["Plane-wave PAW calculations in VASP 6.6.1 (our patched build) of ordered supercells with the undoped lattice, on r²SCAN's structures (with rVV10 in a layered host), with no spin–orbit coupling. Our own script unfolds their bands onto the host's. The rise of the absorption edge, or of the Fermi level over the valence edge, missed our check: for 10 donors in oxides and GaN, HSE06's was always above the measured one, by a median of 0.24 eV, or 82%, and the meta-GGAs' by 0.23 to 0.29 eV. It had the right order in 39 of the 41 pairs of one lab's samples that differ by over 0.05 eV. Between two shapes of cell, for 120 donors and acceptors in r²SCAN, the dopant's effect on the Fermi level differed by a median of 0.006 eV (2% of its depth), and for one in ten by over 0.04 eV (9%). Its effect on the mass differed by under 4% of the mass for nine in ten. "], "members": [{"member": "1.04% of the S sites (3.1×10²⁰ cm⁻³)", "r²SCAN": 0.061, "LAK": 0.062}, {"member": "2.08% of the S sites (6.2×10²⁰ cm⁻³)", "HSE06": 0.133, "r²SCAN": 0.117, "TASK": 0.105, "LAK": 0.118}, {"member": "5.56% of the S sites (1.7×10²¹ cm⁻³)", "HSE06": 0.276, "r²SCAN": 0.226, "TASK": 0.215, "LAK": 0.237}], "agreement": {"margin": 0.03, "all methods": {"on_each_member's_sign": {"agree": 3, "disagree": 0}, "on_each_pair's_order": {"agree": 3, "disagree": 0}}, "LAK against r²SCAN": {"on_each_member's_sign": {"agree": 3, "disagree": 0}, "on_each_pair's_order": {"agree": 3, "disagree": 0}, "mean_difference": 0.00433, "mean_absolute_difference_as_percent_of_the_mean_size": 3.2, "mean_absolute_difference_in_changes_between_members_as_percent_of_their_mean_size": 6.1}, "HSE06 against r²SCAN": {"on_each_member's_sign": {"agree": 2, "disagree": 0}, "on_each_pair's_order": {"agree": 1, "disagree": 0}, "mean_difference": 0.033, "mean_absolute_difference_as_percent_of_the_mean_size": 19.2, "mean_absolute_difference_in_changes_between_members_as_percent_of_their_mean_size": 31.2}, "TASK against r²SCAN": {"on_each_member's_sign": {"agree": 2, "disagree": 0}, "on_each_pair's_order": {"agree": 1, "disagree": 0}, "mean_difference": -0.0115, "mean_absolute_difference_as_percent_of_the_mean_size": 6.7, "mean_absolute_difference_in_changes_between_members_as_percent_of_their_mean_size": 0.9}}}, {"quantity": "the holes' optical mass, in free electron masses", "methods_and_checks": ["Plane-wave PAW calculations in VASP 6.6.1 (our patched build) of ordered supercells with the undoped lattice, on r²SCAN's structures (with rVV10 in a layered host), with no spin–orbit coupling. Our own script unfolds their bands onto the host's. The masses missed our check against measured plasma energies: for 10 pairs of host and dopant, HSE06's median error was 32%, and the meta-GGAs' 19 to 34%. In HSE06, Mo in In₂O₃ got no mass, and counts as a miss. P in Ge was within 1%, Sn in In₂O₃ about 10% too light, C in GaAs 45% too heavy, and Nb in SrTiO₃ 65% too light. Two labs' masses for Al in ZnO themselves differ by a factor of 1.8. Between two shapes of cell, for 120 donors and acceptors in r²SCAN, the dopant's effect on the Fermi level differed by a median of 0.006 eV (2% of its depth), and for one in ten by over 0.04 eV (9%). Its effect on the mass differed by under 4% of the mass for nine in ten."], "members": [{"member": "1.04% of the S sites (3.1×10²⁰ cm⁻³)", "r²SCAN": 0.834, "LAK": 0.867}, {"member": "2.08% of the S sites (6.2×10²⁰ cm⁻³)", "HSE06": 0.827, "r²SCAN": 0.894, "TASK": 0.975, "LAK": 0.906}, {"member": "5.56% of the S sites (1.7×10²¹ cm⁻³)", "HSE06": 0.891, "r²SCAN": 1.02, "TASK": 1.11, "LAK": 1.08}], "agreement": {"margin": 0.07, "all methods": {"on_each_member's_sign": {"agree": 3, "disagree": 0}, "on_each_pair's_order": {"agree": 1, "disagree": 0, "too_close_to_tell": 2}}, "LAK against r²SCAN": {"on_each_member's_sign": {"agree": 3, "disagree": 0}, "on_each_pair's_order": {"agree": 2, "disagree": 0, "too_close_to_tell": 1}, "mean_difference": 0.035, "mean_absolute_difference_as_percent_of_the_mean_size": 3.8, "mean_absolute_difference_in_changes_between_members_as_percent_of_their_mean_size": 25.8}, "HSE06 against r²SCAN": {"on_each_member's_sign": {"agree": 2, "disagree": 0}, "on_each_pair's_order": {"agree": 0, "disagree": 0, "too_close_to_tell": 1}, "mean_difference": -0.098, "mean_absolute_difference_as_percent_of_the_mean_size": 10.2, "mean_absolute_difference_in_changes_between_members_as_percent_of_their_mean_size": 49.2}, "TASK against r²SCAN": {"on_each_member's_sign": {"agree": 2, "disagree": 0}, "on_each_pair's_order": {"agree": 1, "disagree": 0}, "mean_difference": 0.0855, "mean_absolute_difference_as_percent_of_the_mean_size": 8.9, "mean_absolute_difference_in_changes_between_members_as_percent_of_their_mean_size": 7.1}}}, {"quantity": "the holes' optical mass over that of the undoped host's rigid bands with as many, less one, in %", "methods_and_checks": ["Plane-wave PAW calculations in VASP 6.6.1 (our patched build) of ordered supercells with the undoped lattice, on r²SCAN's structures (with rVV10 in a layered host), with no spin–orbit coupling. Our own script unfolds their bands onto the host's. Between two shapes of cell, for 120 donors and acceptors in r²SCAN, the dopant's effect on the Fermi level differed by a median of 0.006 eV (2% of its depth), and for one in ten by over 0.04 eV (9%). Its effect on the mass differed by under 4% of the mass for nine in ten."], "members": [{"member": "1.04% of the S sites (3.1×10²⁰ cm⁻³)", "r²SCAN": 2.0, "LAK": 4.0}, {"member": "2.08% of the S sites (6.2×10²⁰ cm⁻³)", "HSE06": 3.0, "r²SCAN": 7.0, "TASK": 8.0, "LAK": 7.0}, {"member": "5.56% of the S sites (1.7×10²¹ cm⁻³)", "HSE06": 10.0, "r²SCAN": 16.0, "TASK": 17.0, "LAK": 17.0}], "agreement": {"margin": 8.0, "all methods": {"on_each_member's_sign": {"agree": 1, "disagree": 0, "too_close_to_tell": 2}, "on_each_pair's_order": {"agree": 1, "disagree": 0, "too_close_to_tell": 2}}, "LAK against r²SCAN": {"on_each_member's_sign": {"agree": 1, "disagree": 0, "too_close_to_tell": 2}, "on_each_pair's_order": {"agree": 2, "disagree": 0, "too_close_to_tell": 1}, "mean_difference": 1.0, "mean_absolute_difference_as_percent_of_the_mean_size": 12.0, "mean_absolute_difference_in_changes_between_members_as_percent_of_their_mean_size": 14.3}, "HSE06 against r²SCAN": {"on_each_member's_sign": {"agree": 1, "disagree": 0, "too_close_to_tell": 1}, "on_each_pair's_order": {"agree": 0, "disagree": 0, "too_close_to_tell": 1}, "mean_difference": -5.0, "mean_absolute_difference_as_percent_of_the_mean_size": 43.5, "mean_absolute_difference_in_changes_between_members_as_percent_of_their_mean_size": 22.2}, "TASK against r²SCAN": {"on_each_member's_sign": {"agree": 1, "disagree": 0, "too_close_to_tell": 1}, "on_each_pair's_order": {"agree": 1, "disagree": 0}, "mean_difference": 1.0, "mean_absolute_difference_as_percent_of_the_mean_size": 8.7, "mean_absolute_difference_in_changes_between_members_as_percent_of_their_mean_size": 0.0}}}, {"quantity": "the lattice's mean linear strain over the dopants' density, in Å³", "methods_and_checks": ["r²SCAN+rVV10 in VASP 6.6.1 (our patched build): the stress of an ordered supercell, relaxed at the undoped lattice, over the host's stiffness. Against measured lattices, for 17 dopants in Si, Ge, diamond, GaAs, GaSb and two oxides, the median error in the strain over the dopants' density was 0.25 Å³, or 9%, with every sign right, which passed our check. In those oxides, Nb's in SrTiO₃ was 1% too large, and Sn's in In₂O₃ 37% too small. It has no layered host."], "members": [{"member": "1.04% of the S sites (3.1×10²⁰ cm⁻³)", "r²SCAN+rVV10": -6.66}, {"member": "2.08% of the S sites (6.2×10²⁰ cm⁻³)", "r²SCAN+rVV10": -6.55}, {"member": "5.56% of the S sites (1.7×10²¹ cm⁻³)", "r²SCAN+rVV10": -5.18}]}, {"quantity": "the strain across c over the dopants' density, in Å³", "methods_and_checks": ["r²SCAN+rVV10 in VASP 6.6.1 (our patched build): the stress of an ordered supercell, relaxed at the undoped lattice, over the host's stiffness. Against measured lattices, for 17 dopants in Si, Ge, diamond, GaAs, GaSb and two oxides, the median error in the strain over the dopants' density was 0.25 Å³, or 9%, with every sign right, which passed our check. In those oxides, Nb's in SrTiO₃ was 1% too large, and Sn's in In₂O₃ 37% too small. It has no layered host."], "members": [{"member": "1.04% of the S sites (3.1×10²⁰ cm⁻³)", "r²SCAN+rVV10": -2.32}, {"member": "2.08% of the S sites (6.2×10²⁰ cm⁻³)", "r²SCAN+rVV10": -2.19}, {"member": "5.56% of the S sites (1.7×10²¹ cm⁻³)", "r²SCAN+rVV10": -2.22}]}, {"quantity": "the strain along c over the dopants' density, in Å³", "methods_and_checks": ["r²SCAN+rVV10 in VASP 6.6.1 (our patched build): the stress of an ordered supercell, relaxed at the undoped lattice, over the host's stiffness. Against measured lattices, for 17 dopants in Si, Ge, diamond, GaAs, GaSb and two oxides, the median error in the strain over the dopants' density was 0.25 Å³, or 9%, with every sign right, which passed our check. In those oxides, Nb's in SrTiO₃ was 1% too large, and Sn's in In₂O₃ 37% too small. It has no layered host."], "members": [{"member": "1.04% of the S sites (3.1×10²⁰ cm⁻³)", "r²SCAN+rVV10": -15.32}, {"member": "2.08% of the S sites (6.2×10²⁰ cm⁻³)", "r²SCAN+rVV10": -15.27}, {"member": "5.56% of the S sites (1.7×10²¹ cm⁻³)", "r²SCAN+rVV10": -11.1}]}]}